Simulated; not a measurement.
{"formula": "Ba2Mg4InGe3", "space_group": "P-4m2", "property": "Bader charges", "method": {"name": "r²SCAN, with Bader's analysis of the density", "program": "our DFT code", "known_error": "In our tests on over 100 crystals, our DFT code's and VASP's mean charges of an element differed by 0.01 e in the median, and by about 0.3 e at most, in perchlorates, where our DFT code's match a calculation with all the electrons."}, "notes": ["Sites are numbered by element in the order of the structure's list, and are given only where an element's atoms differ by 0.05 e or more.", "A Bader charge is not an oxidation state: in a salt it's usually smaller, and in an alloy it also counts how the atoms share the space.", "Our own script averages the atoms' charges, and gives any maximum of the density on a bond between two like atoms of a non-metal or metalloid to those atoms.", "Electrons between the atoms, as in an electride, count as an atom's unless the density has a maximum there."], "structure": {"cell": {"a": 4.691, "c": 11.697}, "sites": [["Ba", "2g", 0, 0.5, 0.2432], ["Mg", "1a", 0, 0, 0], ["Mg", "1b", 0.5, 0.5, 0], ["Mg", "2g", 0, 0.5, 0.6408], ["In", "1c", 0.5, 0.5, 0.5], ["Ge", "1d", 0, 0, 0.5], ["Ge", "2g", 0, 0.5, 0.8702]], "relaxed_in": "r²SCAN", "starting_structure": "a calculated one from the Alexandria database"}, "values": {"mean_charges_e": {"Ba": 1.19, "Mg": 1.46, "In": -1.24, "Ge": -2.32}, "charges_of_unlike_sites_e": {"Mg1": 1.5, "Mg2": 1.49, "Mg3": 1.42, "Ge1": -1.62, "Ge2": -2.67}, "mean_basin_volumes_Å3": {"Ba": 28.8, "Mg": 8.0, "In": 37.9, "Ge": 43.3}}, "ground_state": {"method": "r²SCAN", "program": "our DFT code", "energy_above_hull_meV_per_atom": 41, "magnetic_order": "none"}, "run_times": {"this_property": ["Our DFT code, r²SCAN single point with Bader charges (10 atoms, 384 k-points): 28 s on 4 vCPUs (AMD EPYC)."]}}